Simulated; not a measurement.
{"formula": "CaRu(PO4)2", "space_group": "C2/m", "property": "electric field gradients and quadrupole couplings", "method": {"name": "r²SCAN", "program": "dft", "known_error": "In our tests on 74 crystals, none a known magnet or with a U, 83 quadrupole couplings lay typically 10% from the measured ones, but small ones can be far off, and in four salts with nearly degenerate d orbitals Fe's Mössbauer splittings were mostly 1.6 to 3 times too large."}, "notes": ["The gradients are for atoms at rest. Vzz is the tensor's principal value of largest size. A coupling is the size of eQVzz/h, for the isotope's tabulated quadrupole moment Q (Stone, IAEA, INDC(NDS)-0833, 2021). A site's number counts its element's sites in the structure's order.", "The gradients are those of the magnetic state, whose order, uneven filling of the orbitals or slight distortion can give a site a gradient or an asymmetry that the structure's symmetry forbids. Where it makes a site's atoms differ, the largest is given. An NQR line leaves out the hyperfine field of that order, which would split it.", "The remaining notes are on the crystal's structure and ground state.", "r²SCAN can choose the wrong magnetic order, or give one to a crystal that really has none."], "caution": "The crystal's structure or ground state is in some doubt; see the notes after the results.", "values": {"sites": {"Ca": {"Vzz_1e21_V_per_m2": -4.06, "asymmetry": 0.77, "isotope": "43Ca", "quadrupole_coupling_size_MHz": 4.0, "highest_NQR_line_MHz": 0.803}, "Ru": {"Vzz_1e21_V_per_m2": -17.1, "asymmetry": 0.78, "isotope": "101Ru", "quadrupole_coupling_size_MHz": 190, "highest_NQR_line_MHz": 52.1}, "P": {"Vzz_1e21_V_per_m2": -3.12, "asymmetry": 0.25}, "O1": {"Vzz_1e21_V_per_m2": 10.7, "asymmetry": 0.31, "Vzz_axis": "at 18° to its shortest bond (to P)", "isotope": "17O", "quadrupole_coupling_size_MHz": 6.6, "highest_NQR_line_MHz": 1.94}, "O2": {"Vzz_1e21_V_per_m2": 7.69, "asymmetry": 0.31, "Vzz_axis": "towards a neighbouring P", "isotope": "17O", "quadrupole_coupling_size_MHz": 4.76, "highest_NQR_line_MHz": 1.4}, "O3": {"Vzz_1e21_V_per_m2": 10.3, "asymmetry": 0.44, "Vzz_axis": "at 20° to its shortest bond (to P)", "isotope": "17O", "quadrupole_coupling_size_MHz": 6.38, "highest_NQR_line_MHz": 1.85}}}, "structure": {"cell": {"a": 7.902, "b": 5.249, "c": 7.035, "beta": 92.2}, "sites": [["Ca", "2a", 0, 0, 0], ["Ru", "2c", 0, 0, 0.5], ["P", "4i", 0.3627, 0, 0.722], ["O", "4i", 0.243, 0, 0.5436], ["O", "4i", 0.2828, 0, 0.9115], ["O", "8j", 0.0243, 0.2564, 0.2899]], "relaxed_in": "r²SCAN", "starting_structure": "a calculated one from the Open Quantum Materials Database"}, "ground_state": {"method": "r²SCAN", "program": "dft", "energy_above_hull_meV_per_atom": 17, "magnetic_order": "antiferromagnetic"}, "notes_on_the_results": {"notes": ["By Löwdin's projections, O1's p orbital along the axis of Vzz holds 1.51 electrons, and the two across it 1.76 each on average; O2's p orbital along the axis of Vzz holds 1.57 electrons, and the two across it 1.76 each on average; O3's p orbital along the axis of Vzz holds 1.52 electrons, and the two across it 1.76 each on average. These counts move charge from anions to cations, so they compare only between sites with like neighbours, and to about 0.03 electron. In our tests such counts followed large changes of a gradient, but not always those of about 10%.", "The remaining notes are on the crystal's structure and ground state.", "Without a U, the gap in r²SCAN of a compound with moments on an open d shell can be several times too narrow.", "The ground state leaves out spin–orbit coupling, which is strong on Ru, and can change or remove the moments, and with them the order and any gap."]}, "run_times": {"this_property": ["r²SCAN single point with electric field gradients (24 atoms, 144 k-points, spin-polarised): 28 s on 16 vCPUs (AMD EPYC).", "r²SCAN single point (24 atoms, 144 k-points, spin-polarised): 42 s on 16 vCPUs (AMD EPYC).", "Together these used 19 vCPU-minutes."]}}